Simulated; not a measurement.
{"formula": "MgRh2Pt", "space_group": "Imma", "property": "orbital make-up of the electronic states", "method": {"name": "r²SCAN, with Löwdin's projections of the states", "program": "our DFT code", "known_error": "In our tests on 61 crystals, our DFT code and VASP agreed within 0.05 eV on a centre and 1 point on a share nine times in ten, but another choice of orbitals often changes a share by 10 to 60% of itself, and typically moves a centre by 0.1 eV, or by 0.3 for an early metal's d and 0.7 for a metal's p."}, "notes": ["Our DFT code projects the states on free atoms' orbitals, made orthogonal by Löwdin's method, and our own script averages over energy, so counts and shares are approximate.", "A shell's centre is the mean energy of the middle 80% of its filled states, over all its element's atoms, and its marks are the means around their 10% and 90% points. Its count includes its share of the bonds, so a formally empty shell has one too.", "Energies are from the Fermi level, and states are counted down to −12 eV. A shell may have gaps between its marks, so its centre is a mean and needn't be a level. Weight in a distant band can pull a mark far out, and the centre too.", "Densities of states are of both spins, and are converged to about 5%, except beside narrow peaks and in dips. Those at the Fermi level are averaged over about 0.1 eV, so beside a steep edge they take in its tail.", "The rest of the states lies in shells that aren't named, such as most elements' outer s, or in no orbital, as between the atoms. Most metals' empty p shells aren't projected on, so their neighbours' counts and shares take in part of that weight.", "These states are calculated without spin–orbit coupling, which would split Pt 5d."], "structure": {"cell": {"a": 5.546, "b": 7.589, "c": 5.497}, "sites": [["Mg", "4c", 0.25, 0.25, 0.25], ["Rh", "4a", 0, 0, 0], ["Rh", "4d", 0.25, 0.25, 0.75], ["Pt", "4b", 0, 0, 0.5]], "relaxed_in": "r²SCAN", "starting_structure": "a calculated one from the Alexandria database"}, "values": {"filled_shells": {"Rh 4d": {"electrons_per_atom": 8.4, "centre_eV": -2.54, "lower_mark_eV": -5.1, "upper_mark_eV": -0.6}, "Pt 5d": {"electrons_per_atom": 9.0, "centre_eV": -3.64, "lower_mark_eV": -5.3, "upper_mark_eV": -1.2}}, "states_at_the_fermi_level_per_eV_per_atom": 0.74, "mean_states_per_eV_per_atom_in_ranges_from_the_fermi_level": {"−1.5 to 0 eV": 1.15, "−0.3 to 0 eV": 0.72, "0 to 0.3 eV": 0.77, "0 to 1.5 eV": 0.58}, "shares_at_the_fermi_level_percent": {"Rh 4d": 67, "Pt 5d": 16, "the rest": 17}, "states_at_the_fermi_level_per_eV_per_atom_of_its_element": {"Rh 4d": 1.0, "Pt 5d": 0.47}}, "ground_state": {"method": "r²SCAN", "program": "our DFT code", "energy_above_hull_meV_per_atom": 59, "magnetic_order": "none"}, "notes_on_the_results": {"notes": ["Within 1.5 eV of the Fermi level the density of states, per eV and atom and averaged over about 0.1 eV, is highest (1.60) at −1.05 eV. Within 1.5 eV of the Fermi level it is lowest (0.34) at +1.40 eV."]}, "run_times": {"this_property": ["Our DFT code, r²SCAN single point with density of states (8 atoms, 9×9×9 k-mesh, 17×17×17 k-mesh for the density of states): 44 s on 16 vCPUs (Intel Xeon)."]}}